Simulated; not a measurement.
{"formula": "MnTiO3", "space_group": "Pnma", "property": "altermagnetism and spin splitting", "method": {"name": "r²SCAN+U (U = 1.7 eV on Mn and 1.4 eV on Ti)", "program": "dft", "known_error": "Its classing of a given order agreed with a second analysis for all 137 antiferromagnets in our tests, and r²SCAN overstated the largest splitting by 40% in the one metal that we set against photoemission (Yang et al., arXiv:2405.12575)."}, "notes": ["These values belong to the calculated collinear order, which may well not be the real one, and another order would have others.", "In the calculated order, spins are opposed in all of the Mn–Mn pairs at 3.63 Å and in none at 3.79 Å. The real crystal's pattern can be another.", "A mean splitting is over a k-mesh with points where symmetry allows no splitting, which in our tests made it typically 5% too low, and can hide most of a small one.", "The remaining notes are on the crystal's structure and ground state.", "A real form can lie above another if it is made at high pressure or temperature. DFT can also misrank two forms, as r²SCAN puts rutile above anatase, and hcp Co above bcc.", "In our tests on oxides of divalent Mn or Ni, the gap in r²SCAN with a U was mostly too narrow, by up to 1.8 eV.", "r²SCAN+U can choose the wrong magnetic order, or give one to a crystal that really has none."], "caution": "The crystal's structure or ground state is in some doubt; see the notes after the results.", "values": {"is_altermagnet": true, "largest_spin_moment_within_a_sphere_μB": 4.18, "wave_type": "d", "mean_splitting_in_the_top_1_eV_of_filled_states_eV": 0.033, "mean_splitting_in_the_bottom_1_eV_of_empty_states_eV": 0.017, "largest_splitting_in_those_filled_states_eV": 0.19, "is_clearly_below_other_sorts_of_order": null, "best_other_order_less_best_altermagnet_meV_per_magnetic_atom": 0.5}, "measured": ["Measured on MnTiO3 (I, R-3): ordered moment 4.55 μB (for Mn, neutron diffraction).", "Measured on TiMnO3 (R-3): ordered moment 4.529 μB (for Mn, 5 K, neutron powder diffraction).", "Measured on MnTiO3 (R-3): ordered moment 4.55 μB (for Mn, at 4.2 K, by neutron diffraction)."], "structure": {"cell": {"a": 5.35, "b": 7.494, "c": 5.158}, "sites": [["Mn", "4c", 0.0527, 0.25, 0.4874], ["Ti", "4a", 0, 0, 0], ["O", "4c", 0.4545, 0.25, 0.6146], ["O", "8d", 0.1946, 0.5602, 0.6904]], "relaxed_in": "r²SCAN+U (U = 1.7 eV on Mn and 1.4 eV on Ti)", "starting_structure": "a calculated one from the Materials Project"}, "ground_state": {"method": "r²SCAN+U", "program": "dft", "energy_above_hull_meV_per_atom": 51, "magnetic_order": "antiferromagnetic"}, "notes_on_the_results": {"notes": ["It is an altermagnet, of d-wave type. No translation or inversion takes one spin's atoms to the other's, but a twofold screw rotation does. So the two spins' bands are split, with a sign that changes across two surfaces through Γ. Of the orders that were searched, the best that isn't an altermagnet lies 2.9 meV per Mn higher. That compares the best order of each sort on the structure and k-points of the search's rougher runs, and so leaves out what each gains by relaxing. An order that alternates from cell to cell is no altermagnet. For each of the 7 distinct ways to double the cell, the one that is most like this order was also run, with no atom moved from this order's own relaxed structure. The lowest of those, which alternates across the (100) planes, lies 0.5 meV per Mn higher. The energy that is given for the best other order counts the lowest of the doubled cells too.", "The splittings leave out spin–orbit coupling, and are between each band and the same band of the other spin at its k-point. The largest splitting found in the top 1 eV of the filled states is 0.19 eV, between −0.67 and −0.48 eV from the valence top, at a point near k = (0.2, 0, 0.33). Bands are paired in order of energy, which understates a splitting where they cross. Here k is in the reciprocal axes of the conventional cell.", "The remaining notes are on the crystal's structure and ground state.", "The crystal lies 51 meV per atom above another structure of this formula, a measured one (COD 9007384) in space group R-3."]}, "run_times": {"this_property": ["r²SCAN+U single point, 8 runs (spin-polarised): from 13 s (20 atoms, 128 k-points) to 58 s (40 atoms, 64 k-points) on 16 vCPUs, summing to 5.1 min."]}}